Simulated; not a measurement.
{"formula": "WSe2", "space_group": "P-6m2", "property": "second-order optical susceptibility", "method": {"name": "r²SCAN perturbation theory to third order, for the electrons at low frequency with the ions held, on the structure from r²SCAN+rVV10", "program": "The DFT code, with our own scripts for the figures over directions", "known_error": "In our tests on CdTe, ZnGeP₂, GaAs and ZnO, whose gaps in r²SCAN are under 1.5 eV, the largest entries were 1.2, 1.2, 1.35 and 3.2 times those measured with infrared light (ZnO's by Zu et al., arXiv:2304.14532), and a smaller entry was far rougher."}, "notes": ["The response has local fields but no excitons, and keeps r²SCAN's own gap, which is about 1.6 eV on its k-mesh, though a mesh can miss the band edges.", "d is half of χ⁽²⁾, in Voigt's notation with x along a and z along c. Symmetry, and Kleinman's at low frequency, gives the entries that aren't listed, and all change sign in the inverted crystal.", "A powder's d is Kurtz and Perry's root mean square over orientations, which ignores phase matching. The largest d is a size, without its sign.", "Miller's ratio is the powder's d over the cube of the mean linear susceptibility.", "A direction in square brackets is a lattice vector's.", "The values leave out spin–orbit coupling.", "The remaining notes are on the crystal's structure and ground state.", "The gap in r²SCAN+rVV10 is typically 20 to 30% too narrow, by our tests.", "With spin–orbit coupling a gap in r²SCAN+rVV10 is usually too narrow, so it needn't be nearer the real one than the gap without."], "caution": "The crystal's structure or ground state is in some doubt; see the notes after the results.", "values": {"powder_d_pm_per_V": 11.1, "largest_d_with_pump_and_harmonic_polarised_alike_pm_per_V": 16.1, "light_polarised_for_that_d": "along [1 −1 0]", "d_pm_per_V": {"d22": -16.1}, "refractive_indices_for_light_polarised": {"across c": 3.624, "along c": 2.105}, "miller_ratio_pm_per_V": 0.014}, "measured": ["Measured on WSe2 (P63/mmc): refractive index 3.99 (at 1550 nm, in the basal plane, spectroscopic ellipsometry).", "Measured on WSe2 (P63/mmc): refractive index 4.5.", "Measured on WSe2 (P63/mmc): refractive index 4.5 (at 589 nm, only one index listed)."], "structure": {"cell": {"a": 3.297, "c": 7.185}, "sites": [["W", "1a", 0, 0, 0], ["Se", "2h", "1/3", "2/3", 0.2319]], "relaxed_in": "r²SCAN+rVV10", "starting_structure": "a calculated one from the Alexandria database"}, "ground_state": {"method": "r²SCAN+rVV10", "program": "dft", "energy_above_hull_meV_per_atom": 27, "magnetic_order": "none"}, "notes_on_the_results": {"notes": ["The remaining notes are on the crystal's structure and ground state.", "In a separate calculation of its elastic constants at 0 K, a strain lowered the structure's energy, so it came out mechanically unstable. These values are for it undistorted.", "The crystal lies 27 meV per atom above another structure of this formula, a measured one (COD 9012193) in space group P6_3/mmc."]}, "run_times": {"this_property": ["r²SCAN DFPT Raman tensors and χ⁽²⁾ with their ground state (3 atoms, 196 k-points, 1,372-point k-mesh for the density and further k-points of its own for the field's response): 42 s on 16 vCPUs (Intel Xeon)."]}}